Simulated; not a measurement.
{"defect": "Si in place of Mo", "place": "in the electrode's outer plane at interface 1", "stack": "amorphous Al₂O₃ between Mo(110) electrodes", "series": ["The electrode's outermost Mo site at interface 1, in a stack of amorphous Al₂O₃ between Mo(110) electrodes, by what takes it", "Si in place of Mo, in a stack of amorphous Al₂O₃ between Mo(110) electrodes, by its depth"], "model": "The clean cell has 245 atoms and an area of 112 Å², with sides of 10.3 and 10.9 Å. It repeats the electrode and the oxide with no vacuum, so it's a shorted capacitor with two interfaces, whose outer planes of metal are 18.4 Å apart. The electrode is 5 atomic planes of bcc Mo(110). It has r²SCAN's lattice. The oxide has its exact formula, with no further oxygen for the electrode. So thin a glass lies partly in layers along the electrodes. The learned potential PET-MAD melted the oxide and cooled it over 19 ps to its bulk's density, with springs that kept the electrode whole and the layers from mixing. r²SCAN took the lowest of 3 such stacks, moved oxygen between its faces and its middle to let out a frozen charge, tried 56 local disturbances on it (none of the last round lowered it by over 0.06 eV), and relaxed its atoms and period. It is one model, and a real interface has many structures. A barrier comes from a straight line through the oxide's inner potentials, extended towards the metal, though in a glass they can bend. ", "method": "Plane-wave PAW DFT, with waves that fade out about a cutoff of 510 eV and end at 561, a shifted 2×2×1 k-mesh and 0.2 eV of Gaussian smearing, extrapolated to none. The meta-GGA r²SCAN relaxed all the atoms. The screened hybrid HSE06, the meta-GGA LAK and the GGA PBEsol are single points on its structures. Each functional's last run had a search for lower electronic states, and a free spin unless a note says otherwise. A hybrid gives the oxide the widest gap of these, and is the least suited to the metal. The learned potential PET-MAD relaxed 11 starts at this site. r²SCAN relaxed 1 of the resulting forms. Before r²SCAN's lowest form was chosen, another learned potential relaxed 64 distortions of the best so far, which gave no new form to try. The lattice is the clean stack's. Every formation energy includes r²SCAN's step to a 4×4×1 mesh, which is +0.07 eV. The oxide's band edges are its bulk's in the same functional, lined up by the potential at its inner atoms. A glass's lie in the tails of its bands. The cell is neutral, so any charge on the defect comes from the electrodes, whose Fermi level sets it. Every value is for this cell's 8.9 × 10¹³ defects per cm², with no correction to a lone defect. Inside the oxide that density favours smaller charges, lowers a positive defect's levels and raises a negative one's. No value has vibrations or temperature.", "known_errors": "Against 10 measured barriers for electrons, in stacks with stoichiometric interfaces, HSE06 was 1.34 eV off on average (42% of their size), mostly too low. That failed our check, as it did no better between like cases than predicting no change. Against 8 measured barriers for electrons, in stacks with oxidised interfaces, HSE06 was 0.80 eV off on average (25% of their size), mostly too low. That failed our check, as it did no better between like cases than predicting no change. A defect's shift of the barrier had the measured sign in 9 of 9 cases in HSE06, as a median over sites, though 7 of those medians were under 0.1 eV. No formation energy or size of a shift was checked. Where this model's barriers differ from a real gate's, a defect inside the oxide can take another charge there, and its energy differs by about its charge times that. In r²SCAN, doubling the cell's area (at one k-point) lowered the formation energies of charged defects inside the oxide by 0.07 to 0.21 eV in HfO₂ (four cases, averaging 3.5% of their mean size) and by 0.4 to 0.5 eV in SiO₂ (three, 23%). It moved two in amorphous Al₂O₃ by −0.1 and +0.7 eV, the second of which had rebuilt the small cell's glass, and two at an interface by up to 0.06 eV. A harder search, from other random starts, agreed within 0.02 eV in 22 of 23 sampled cases, and lowered one O vacancy in a glass by 1.4 eV (23%). Both used only PET-MAD. Further starts from another learned potential lowered 5 of 50 cases by over 0.1 eV, by a median of 0.4 eV (19%) and up to 4.8, and the method says whether this case had those. No search annealed, so a lower form can still be missed, above all in a glass.", "notes": ["In r²SCAN the bonding also changed over 5 Å from the defect (Al118–O130 and O126–Al228), which is particular to this model, and the bands' shifts include that dipole.", "In LAK the program warned that some Bader basins are unstable, as they can be in a metal, so those atoms' charges are less sure."], "conventions": "A formation energy exchanges atoms with Si and bcc Mo. A solid element has its r²SCAN structure and no spin, and a hybrid's energy for a metal is a doubtful zero. Edges and peaks count from the Fermi level, and the near atoms' places from the defect, with z rising through the oxide from interface 1 to 2. The barrier runs from the Fermi level to the oxide's conduction edge. The bands' shift fades towards a far electrode because the two are shorted. The barrier's shift follows that of the bands back to the nearer interface, and a positive one raises the electrode's effective work function.", "the_site_in_the_clean_stack_in_r²SCAN": [{"atom": "Mo80", "bonds_angstrom": ["Al 2.63", "Mo 2.68", "Mo 2.71", "Mo 2.73", "Mo 2.79", "Al 2.80", "Mo 2.80", "Mo 2.82", "Al 3.09", "Mo 3.18", "Mo 3.20", "Mo 3.21", "Mo 3.23"], "bader_charge": -0.59}], "formation_energy_eV": {"HSE06": -0.78, "LAK": -0.5, "r²SCAN": -0.66, "PBEsol": -0.86}, "electron_barrier_of_the_clean_interface_eV": {"HSE06": 1.88, "LAK": 1.63, "r²SCAN": 1.53, "PBEsol": 1.1}, "shift_of_that_barrier_eV": {"HSE06": -0.46, "LAK": -0.45, "r²SCAN": -0.43, "PBEsol": -0.38}, "agreement_of_the_functionals": {"formation_energy": "the same sign in all, with a spread of 0.36 eV, or 51% of its mean size", "shift_of_the_barrier": "the same sign in all, with a spread of 0.08 eV, or 19% of its mean size"}, "relaxed_structure": {"r²SCAN": {"bonds_angstrom": {"Si246": {"Mo49": 2.64, "Mo67": 2.65, "Mo64": 2.65, "Mo79": 2.66, "Mo76": 2.69, "Al222": 2.71, "Mo71": 2.73, "Mo59": 2.99, "Mo54": 3.04}}, "new_bonds_between_host_atoms_angstrom": {"Al118–O130": 2.09, "O126–Al136": 2.01, "Al160–O196": 1.94}, "broken_bonds_angstrom": {"O126–Al228": 2.64}, "largest_move_of_a_host_atom_angstrom": {"within 5 Å": 1.25, "beyond": 0.54}, "near_atoms_angstrom": {"Si246": [0.0, 0.0, 0.0], "Mo49": [-1.23, -1.01, -2.11], "Mo67": [2.57, -0.65, 0.08], "Mo64": [1.23, 1.02, -2.12], "Mo79": [-0.08, 2.66, 0.07], "Mo76": [-2.58, 0.72, 0.21], "Al222": [1.16, 0.72, 2.34], "Mo71": [0.24, -2.72, -0.04], "Mo59": [-1.41, 1.68, -2.03], "Mo54": [1.43, -1.68, -2.09], "Mo78": [2.42, 1.94, 0.21], "Mo65": [-2.46, -2.1, 0.05], "Al136": [-1.71, 1.82, 2.58], "O90": [-0.25, 0.98, 3.44], "O110": [2.21, 2.18, 2.37], "Al160": [0.27, -3.14, 2.46], "O191": [2.43, -0.04, 3.43]}}}, "electrons": {"HSE06": {"oxide_edges_nearest_the_defect_in_the_clean_stack_eV": {"valence": -3.56, "conduction": 1.88}, "bader_charges": {"Si246": -0.77, "Mo49": 0.03, "Mo67": 0.19, "Mo64": 0.03, "Mo79": 0.16, "Mo76": -0.51, "Al222": 2.17}, "their_changes_from_the_clean_stack": {"Mo49": 0.0, "Mo67": -0.04, "Mo64": -0.02, "Mo79": 0.09, "Mo76": 0.08, "Al222": -0.01}, "spin_on_the_near_atoms_muB": 0.0, "shift_of_the_oxide's_bands_eV_by_distance_from_that_interface": {"4 Å": -0.34, "7 Å": -0.31, "9 Å": -0.26, "12 Å": -0.2, "15 Å": -0.08}}, "LAK": {"oxide_edges_nearest_the_defect_in_the_clean_stack_eV": {"valence": -2.86, "conduction": 1.63}, "bader_charges": {"Si246": -1.04, "Mo49": 0.06, "Mo67": 0.24, "Mo64": 0.07, "Mo79": 0.19, "Mo76": -0.43, "Al222": 2.19}, "their_changes_from_the_clean_stack": {"Mo49": 0.03, "Mo67": 0.0, "Mo64": 0.01, "Mo79": 0.11, "Mo76": 0.12, "Al222": -0.01}, "spin_on_the_near_atoms_muB": 0.0, "shift_of_the_oxide's_bands_eV_by_distance_from_that_interface": {"4 Å": -0.33, "7 Å": -0.3, "9 Å": -0.26, "12 Å": -0.19, "15 Å": -0.08}}, "r²SCAN": {"oxide_edges_nearest_the_defect_in_the_clean_stack_eV": {"valence": -2.84, "conduction": 1.53}, "bader_charges": {"Si246": -0.83, "Mo49": 0.04, "Mo67": 0.2, "Mo64": 0.05, "Mo79": 0.16, "Mo76": -0.47, "Al222": 2.17}, "their_changes_from_the_clean_stack": {"Mo49": 0.02, "Mo67": -0.02, "Mo64": 0.0, "Mo79": 0.1, "Mo76": 0.1, "Al222": -0.01}, "spin_on_the_near_atoms_muB": 0.0, "shift_of_the_oxide's_bands_eV_by_distance_from_that_interface": {"4 Å": -0.31, "7 Å": -0.29, "9 Å": -0.25, "12 Å": -0.19, "15 Å": -0.08}}, "PBEsol": {"oxide_edges_nearest_the_defect_in_the_clean_stack_eV": {"valence": -2.52, "conduction": 1.1}, "bader_charges": {"Si246": -0.63, "Mo49": 0.02, "Mo67": 0.18, "Mo64": 0.03, "Mo79": 0.15, "Mo76": -0.42, "Al222": 2.09}, "their_changes_from_the_clean_stack": {"Mo49": 0.0, "Mo67": -0.04, "Mo64": -0.01, "Mo79": 0.07, "Mo76": 0.08, "Al222": 0.03}, "spin_on_the_near_atoms_muB": 0.0, "shift_of_the_oxide's_bands_eV_by_distance_from_that_interface": {"4 Å": -0.27, "7 Å": -0.25, "9 Å": -0.22, "12 Å": -0.17, "15 Å": -0.07}}}, "run_times": ["search of the defect's forms with the learned potential PET-MAD (245 atoms): 151 s on 16 vCPUs (AMD EPYC).", "relaxation with r²SCAN, 3 runs (245 atoms): 64 to 552 s each on 16 vCPUs (AMD EPYC, AMD EPYC 9755).", "single point with r²SCAN, 4 runs (245 atoms): 315 to 2,178 s each on 16 vCPUs (AMD EPYC, AMD EPYC 9755, Intel Xeon).", "relaxations with a learned potential, and not DFT (245 atoms): 7 s on one shared H100.", "single point with HSE06 (245 atoms): 140 s on one H200.", "run in the DFT code that needed a larger machine (245 atoms): 2,622 s on 32 vCPUs (AMD EPYC).", "single point with HSE06 (245 atoms): 12,178 s on 60 vCPUs (Intel Xeon).", "single point with LAK, 2 runs (245 atoms): 856 to 3,002 s each on 16 vCPUs (AMD EPYC, Intel Xeon).", "single point with PBEsol, 2 runs (245 atoms): 399 to 964 s each on 16 vCPUs (AMD EPYC)."]}